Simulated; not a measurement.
{"formula": "Al(SeH)Se", "space_group": "Pm", "property": "electric field gradients and quadrupole couplings", "method": {"name": "r²SCAN+rVV10", "program": "dft", "known_error": "In our tests on 74 crystals, 83 quadrupole couplings of various elements lay typically 10% from the measured ones, and within 25% four times in five, though small ones can be far off."}, "notes": ["The gradients are for atoms at rest. Vzz is the tensor's principal value of largest size. A coupling is the size of eQVzz/h, for the isotope's tabulated quadrupole moment Q (Stone, IAEA, INDC(NDS)-0833, 2021). A site's number counts its element's sites in the structure's order.", "Our tests had no ²H.", "The remaining notes are on the crystal's structure and ground state.", "The gap in r²SCAN+rVV10 is typically 20 to 30% too narrow, by our tests."], "structure": {"cell": {"a": 5.387, "b": 6.082, "c": 5.359, "beta": 89.91}, "sites": [["Al", "2c", 0, 0.2499, 0], ["H", "1a", 0.0827, 0, 0.5503], ["H", "1b", 0.4617, 0.5, 0.0444], ["Se", "1a", 0.2715, 0, 0.7614], ["Se", "1a", 0.7739, 0, 0.2484], ["Se", "1b", 0.2642, 0.5, 0.2474], ["Se", "1b", 0.7798, 0.5, 0.7479]], "relaxed_in": "r²SCAN+rVV10", "starting_structure": "a calculated one from the Open Quantum Materials Database"}, "values": {"sites": {"Al": {"Vzz_1e21_V_per_m2": -2.02, "asymmetry": 0.56, "Vzz_axis": "at 31° to its shortest bond (to Se)", "isotope": "27Al", "quadrupole_coupling_size_MHz": 7.17, "highest_NQR_line_MHz": 2.04}, "H1": {"Vzz_1e21_V_per_m2": 1.11, "asymmetry": 0.01, "isotope": "2H", "quadrupole_coupling_size_MHz": 0.077, "highest_NQR_line_MHz": 0.058}, "H2": {"Vzz_1e21_V_per_m2": 1.12, "asymmetry": 0.01, "isotope": "2H", "quadrupole_coupling_size_MHz": 0.078, "highest_NQR_line_MHz": 0.059}, "Se1": {"Vzz_1e21_V_per_m2": 20.1, "asymmetry": 0.07}, "Se2": {"Vzz_1e21_V_per_m2": -12.0, "asymmetry": 0.35}, "Se3": {"Vzz_1e21_V_per_m2": 20.4, "asymmetry": 0.11}, "Se4": {"Vzz_1e21_V_per_m2": -11.9, "asymmetry": 0.32}}}, "ground_state": {"method": "r²SCAN+rVV10", "program": "dft", "energy_above_hull_meV_per_atom": 12, "magnetic_order": "none"}, "notes_on_the_results": {"notes": ["By Löwdin's projections, Al's p orbital along the axis of Vzz holds 0.57 electrons, and the two across it 0.53 each on average. These counts move charge from anions to cations, so they compare only between sites with like neighbours, and to about 0.03 electron. In our tests an imbalance of under 0.2 electron followed the gradient poorly."]}, "run_times": {"this_property": ["r²SCAN+rVV10 single point with electric field gradients (8 atoms, 200 k-points): 12 s on 4 vCPUs (AMD EPYC).", "r²SCAN+rVV10 single point (8 atoms, 200 k-points): 12 s on 4 vCPUs (AMD EPYC).", "Together these used 96 vCPU-seconds."]}}